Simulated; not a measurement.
{"formula": "Ca2AcPaSb4", "space_group": "P2/m", "property": "Mössbauer parameters", "of": {"nucleus": "121Sb"}, "method": {"name": "r²SCAN+rVV10", "program": "dft", "known_error": "In our tests its isomer shifts missed 16 measured ones by 0.5 mm/s on average, and its quadrupole couplings missed 83 measured ones of various elements, three of them Sb's, by 10% in the median."}, "notes": ["The parameters are for atoms at rest. Velocities are for the γ ray of 37.13 keV. The coupling is eQVzz, for the ground level's tabulated quadrupole moment Q of −543 mb (Stone, IAEA, INDC(NDS)-0833, 2021). A site's number counts its element's sites in the structure's order.", "The isomer shift is against InSb, from the density at the nucleus by a straight line that is fitted to the measured shifts of 16 sites. In our tests that line put InSb itself at +0.47 mm/s, and not at zero. How well it ranks similar crystals hasn't been tested.", "Spin–orbit coupling is left out, which can move the gradients at and beside Pa and Sb. In our tests it moved some heavy elements' by next to nothing, and Bi's in Bi₂Se₃ by over half.", "The remaining notes are on the crystal's structure and ground state.", "Few compounds of Pa have been made, so a missing competing phase is likelier than usual.", "The ground state's two gaps alone don't show whether spin–orbit coupling has inverted the bands."], "caution": "The crystal's structure or ground state is in some doubt; see the notes after the results.", "values": {"sites": {"Sb1": {"isomer_shift_mm_per_s": 1.0, "quadrupole_coupling_mm_per_s": 1.07, "Vzz_1e21_V_per_m2": -2.45, "asymmetry": 0.57, "Vzz_axis": "along b"}, "Sb2": {"isomer_shift_mm_per_s": 1.01, "quadrupole_coupling_mm_per_s": 1.67, "Vzz_1e21_V_per_m2": -3.81, "asymmetry": 0.54, "Vzz_axis": "along its bonds to Ac and Ca"}}, "mean_isomer_shift_mm_per_s": 1.0}, "structure": {"cell": {"a": 7.761, "b": 4.581, "c": 7.943, "beta": 109.72}, "sites": [["Ca", "1a", 0, 0, 0], ["Ca", "1f", 0, 0.5, 0.5], ["Ac", "1e", 0.5, 0.5, 0], ["Pa", "1g", 0.5, 0, 0.5], ["Sb", "2m", 0.2515, 0, 0.7283], ["Sb", "2n", 0.2614, 0.5, 0.2721]], "relaxed_in": "r²SCAN+rVV10", "starting_structure": "a calculated one from the Alexandria database"}, "ground_state": {"method": "r²SCAN+rVV10", "program": "dft", "energy_above_hull_meV_per_atom": 48, "magnetic_order": "none"}, "notes_on_the_results": {"notes": ["By Löwdin's projections, Sb1's valence shell holds 1.51 s and 3.87 p electrons, of which the p orbital along the axis of Vzz holds 1.31 electrons, and the two across it 1.28 each on average; Sb2's valence shell holds 1.52 s and 3.83 p electrons, of which the p orbital along the axis of Vzz holds 1.30 electrons, and the two across it 1.26 each on average. These counts move charge from anions to cations, so they compare only between sites with like neighbours, and to about 0.03 electron. In our tests an imbalance of under 0.2 electron followed the gradient poorly. In a few test crystals an s electron was worth about −19 mm/s of shift, and a p electron +1.", "The remaining notes are on the crystal's structure and ground state.", "In r²SCAN+rVV10, a gap as narrow as this crystal's is often half the real one, or less."]}, "run_times": {"this_property": ["r²SCAN+rVV10 single point with electric field gradients (8 atoms, 128 k-points): 59 s on 4 vCPUs (Intel Xeon).", "r²SCAN+rVV10 single point (8 atoms, 128 k-points): 74 s on 4 vCPUs (Intel Xeon).", "Together these used 8.9 vCPU-minutes."]}}